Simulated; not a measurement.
{"formula": "SrSnTa2O7", "space_group": "I-4m2", "property": "Seebeck coefficient against doping and temperature", "of": {"carriers": "holes"}, "method": {"name": "Boltzmann equation at a constant relaxation time, on HSE06's bands with spin–orbit coupling, as our own script fitted them to its levels and r²SCAN's", "program": "The DFT code and BoltzTraP2 26.3.1", "known_error": "In our tests on 16 doped crystals with gaps under 1 eV in r²SCAN, it missed 66 measured coefficients by 20 μV/K in the median, and nine in ten by under 70. Our checks add no k-points between the lines that a note describes, so a value can occasionally be off by several times what they show, above all where many bands cross near an edge, as in a supercell."}, "notes": ["Each mass is that of one parabolic band with as many holes and the same conductivity or Seebeck coefficient.", "While one sign of carrier conducts, the coefficient depends on how the relaxation time changes with energy, and not on its length. The second set of values has scattering in proportion to the density of states, which in doped crystals missed measurements by more, nearly always falling short, and sometimes had the wrong sign.", "The highest power factor is sought among the dopings of 10¹⁷ to 10²¹ per cm³ that give the coefficient the carriers' own sign, and leave the Fermi level within 0.5 eV of the gap.", "Doping only moves the Fermi level in the static crystal's bands, which is crude at 10²¹ per cm³. Phonon drag and polarons are left out, and whether the crystal can be so doped or so heated isn't calculated."], "caution": "Some of these results are doubtful; see the notes after them.", "structure": {"cell": {"a": 3.952, "c": 20.946}, "sites": [["Sr", "2a", 0, 0, 0], ["Sn", "2c", 0, 0.5, 0.25], ["Ta", "4e", 0, 0, 0.4007], ["O", "2b", 0, 0, 0.5], ["O", "4e", 0, 0, 0.3099], ["O", "4f", 0, 0.5, 0.0915], ["O", "4f", 0, 0.5, 0.5879]], "relaxed_in": "r²SCAN", "starting_structure": "a calculated one from the Alexandria database"}, "values": {"net_doping_per_cm3": [1e+18, 1e+19, 1e+20, 1e+21], "seebeck_coefficient_microvolt_per_K": {"300 K": [540, 342, 146, 20], "600 K": [600, 402, 204, 40], "900 K": [631, 436, 238, 60]}, "seebeck_coefficient_with_scattering_by_density_of_states_microvolt_per_K": {"300 K": [537, 339, 142, 15], "600 K": [594, 396, 198, 31], "900 K": [620, 428, 230, 46]}, "seebeck_coefficient_by_axis_microvolt_per_K": {"a": {"300 K": [540, 342, 146, 20], "600 K": [600, 402, 204, 40], "900 K": [631, 436, 238, 60]}, "c": {"300 K": [null, null, null, null], "600 K": [null, null, null, null], "900 K": [null, null, null, null]}}, "conductivity_over_relaxation_time_1e18_per_ohm_m_s": {"300 K": [0.026, 0.26, 2.6, 22], "600 K": [0.025, 0.25, 2.5, 22], "900 K": [0.025, 0.25, 2.4, 21]}, "conductivity_over_relaxation_time_by_axis_1e18_per_ohm_m_s": {"a": {"300 K": [0.039, 0.39, 3.9, 33], "600 K": [0.038, 0.38, 3.8, 32], "900 K": [0.037, 0.37, 3.7, 32]}, "c": {"300 K": [null, null, null, null], "600 K": [null, null, null, null], "900 K": [null, null, null, null]}}, "undoped_seebeck_coefficient_microvolt_per_K": {"600 K": -495, "900 K": -354}, "undoped_seebeck_coefficient_with_scattering_by_density_of_states_microvolt_per_K": {"600 K": -791, "900 K": -514}, "undoped_seebeck_coefficient_by_axis_microvolt_per_K": {"a": {"600 K": -495, "900 K": -354}, "c": {"600 K": null, "900 K": null}}, "undoped_conductivity_over_relaxation_time_1e18_per_ohm_m_s": {"600 K": 2.2e-05, "900 K": 0.0025}, "undoped_conductivity_over_relaxation_time_by_axis_1e18_per_ohm_m_s": {"a": {"600 K": 3.3e-05, "900 K": 0.0037}, "c": {"600 K": null, "900 K": null}}, "undoped_carriers_of_each_sign_per_cm3": {"600 K": 250000000000000.0, "900 K": 3e+16}, "fermi_level_below_the_valence_band_top_eV": {"300 K": [-0.11, -0.05, 0.03, 0.33], "600 K": [-0.26, -0.14, 0.0, 0.32], "900 K": [-0.42, -0.24, -0.05, 0.32]}, "conductivity_mass_in_electron_masses": {"300 K": [1.1, 1.1, 1.1, 1.3], "600 K": [1.1, 1.1, 1.1, 1.3], "900 K": [1.1, 1.1, 1.2, 1.3]}, "seebeck_mass_in_electron_masses": {"300 K": [1.4, 1.4, 1.3, 0.67], "600 K": [1.1, 1.1, 1.1, 0.68], "900 K": [1.0, 0.99, 0.95, 0.68]}, "highest_power_factor_over_relaxation_time_1e10_W_per_m_K2_s": {"300 K": 5.6, "600 K": 11, "900 K": 16}, "doping_at_that_power_factor_per_cm3": {"300 K": 8e+19, "600 K": 1e+20, "900 K": 2e+20}, "seebeck_coefficient_at_that_power_factor_microvolt_per_K": {"300 K": 168, "600 K": 172, "900 K": 170}, "gap_of_these_bands_eV": 1.33}, "ground_state": {"method": "r²SCAN", "program": "dft", "energy_above_hull_meV_per_atom": 126, "magnetic_order": "none"}, "notes_on_the_results": {"notes": ["The bands are r²SCAN's, corrected by a fit to HSE06's own levels at 46 k-points. Near the edges the fit misses a point that is left out of it by about 1 meV, on average.", "The bands have a gap of 1.33 eV, against a gap of 0.74 eV in r²SCAN with spin–orbit coupling.", "Within 0.3 eV of their top, the valence bands have maxima at the zone-boundary point k = (0.5, 0.5, 0.5) (one valley, in one spin–orbit branch) and at the zone-boundary point k = (0.5, 0.5, 0) (one valley, in one spin–orbit branch). Here k is in the reciprocal axes of the conventional cell. Valleys with a barrier of under 15 meV between them count as one. Where the coupling parts the spins, a valley that is named for a point may lie beside it. Where two bands cross, the interpolation can make the crossing look like a valley.", "The sums count the calculated bands' states within 1.2 eV of the band edges, with BoltzTraP2's limit on the Fermi function's argument (fd._FD_XMAX) set to 60. For the second set, our script finds the mean squared velocity at each energy in bins of 0.005 meV, on up to eight randomly shifted k-meshes.", "BoltzTraP2 interpolated the bands from 331 k-points that symmetry leaves distinct, and misses further points near the edges by about 1 meV. The crystal's lattice planes lie up to 10.5 Å apart, so each k-point near a band edge was put on a line of 16 across the zone, at right angles to those planes. As a check, the sums were repeated with lines of half as many, and with a Fourier series that is smoother from one line to the next, each time with other random shifts. That changes the given tables of Seebeck coefficients and conductivities by 5% or less, with a coefficient's size taken as at least 86 μV/K and at most 500. Any that it changes by over 5%, or doesn't give, is null, as is an axis's coefficient wherever its conductivity is. So is any mass or power factor that rests on one, or itself changes by over 10%, or whose best doping isn't settled. The values along an axis are null wherever it conducts under 2% as well as the best, since the fit's errors of a few meV can exceed the bands' own dispersion along it.", "The undoped values hang on the gap, and the coefficient above all on the assumption that electrons and holes have the same relaxation time. At 600 and 900 K they hold only for a perfect crystal, since a real one's defects can outnumber so few carriers. At 300 K so few carriers cross the gap that they aren't given.", "The values without an axis are for grains of all orientations side by side. It can conduct under 5% as well along c as it does at best, so the coefficient there is of little use, and a few carriers of the other sign can set it.", "The remaining notes are on the crystal's structure and ground state.", "At its size, the gap in r²SCAN is typically 20 to 40% too narrow, by our tests, and can be under half the real one."]}, "run_times": {"this_property": ["r²SCAN+SOC single point with band energies, 5 runs (11 atoms, 128 k-points): from 8 s (bands at 6 k-points) to 27 s (bands at 84 k-points) on 16 vCPUs (Intel Xeon), summing to 87 s.", "Gaussian-process model of a hybrid's correction to the bands, 3 runs: 1 s each on 4 vCPUs (Intel Xeon), summing to 3 s.", "HSE06+SOC single point with band energies, 2 runs (11 atoms, 25 k-points, light settings): 2.2 min (bands at 18 k-points) and 3.2 min (bands at 22 k-points) on 16 vCPUs (Intel Xeon).", "r²SCAN+SOC single point with band energies, 2 runs (11 atoms, 128 k-points): 59 s (bands at 96 k-points) and 60 s (bands at 97 k-points) on 16 vCPUs (Intel Xeon).", "BoltzTraP2, band interpolation and Boltzmann transport, 3 runs (11 atoms, 10 bands): from 11 s (188 irreducible k-points) to 16 s (331 irreducible k-points) on 4 vCPUs (AMD EPYC), summing to 38 s.", "BoltzTraP2, band interpolation and search for valleys (11 atoms, 10 bands, 144 irreducible k-points): 3 s on 4 vCPUs (AMD EPYC).", "Together these used 2.4 vCPU-hours."]}}